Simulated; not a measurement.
{"material": "amorphous La₀.₆B₀.₄O₁.₅ on monolayer WS₂", "family": "amorphous insulators on monolayer channels", "design": {"channel": "WS2", "host": "La", "guest": "B", "share": 0.4, "nitrogen": 0}, "what": "one periodic stack of amorphous La₀.₆B₀.₄O₁.₅ and monolayer WS₂, with two interfaces", "formula": "La28W12B18H8O73S24", "method": "A stack is periodic, with one perfect trigonal prismatic sheet of 12 formula units between the two faces of a film of the insulator. The film was melted and quenched alone by the learned potential PET-MAD, with every mass set to 25 u, and four hydrogens on each face, which extra anions balance (two H₂O in an oxide). Restraints kept it within 21 Å, the anions apart, and each hydrogen on an anion near its face. That potential, with D3's dispersion, laid the sheet on the film and set the stack's height. Then r²SCAN+rVV10 relaxed its atoms for up to about eight steps at Γ, and r²SCAN at one other k-point lined up the sheet and the film's middle by the potentials at their atoms. The insulator's edges are medians over 6 cells of the glass alone, which PET-MAD quenched and r²SCAN relaxed. They are from PBE0 with 1/ε∞ of exact exchange, in one snapshot of PET-MAD's zero-point and 300 K vibrations. The sheet is cut from the 2H crystal, as r²SCAN+rVV10 relaxes that. Its edges are the free sheet's in HSE06, each moved as spin–orbit coupling moves r²SCAN's. The code is our DFT code, but for the crystal, the spin–orbit shifts and the glass's ε∞, which are VASP's.", "check_against_measurements": {"summary": "This method failed its check, against 20 barriers for holes by photoemission on MoS₂ and WS₂ of one or more layers. A change of insulator was 1.31 eV off (root mean square), where 0.5 was allowed and predicting no change gives 1.28. The values were 1.0 eV off, and the worst, one each of TiO₂ and ZnO, 2.5 eV. Three changes of channel on silica were 0.95 eV off, against 0.57. Six conduction edges by internal photoemission were from 0.4 eV too low to 1.4 eV too high. These figures are from before hydrogen was tethered to the anions in the melt. The channel's gap, which the barrier for electrons subtracts, is unchecked, as are the density, the permittivity and the bonds.", "properties": {}}, "caveats": ["The barriers rest on the dipoles of the film's faces, which the potential and the assumed amount of hydrogen set, and the standard errors leave that out. The potential feels no long-range field, and nothing keeps a film unpolarised. So a stack's barriers are for the film's middle, between faces whose own can differ by 2 eV. An insulator that is grown on a sheet may meet it quite differently, and its screening of the sheet's gap isn't included.", "A stack has a gap if r²SCAN gives it over 0.3 eV at its one k-point. The others are averaged in, and the mean is unsound if they are the majority.", "By our own rule, a cell is partly crystallised if its cations' strongest Bragg peak is over half a perfect crystal's. Glassy ones have 0.15 to 0.4 of it, and some lie between.", "The hybrid's gaps of these glasses can miss those of real films by about 2 eV either way. Silica's is 9.9 eV against a measured 8.9 (Afanas'ev and Stesmans, 2000).", "The quick quench leaves defects in some films, such as molecules of water, or silicon with under four anions."], "this_stack": {"electron_barrier_ev": 3.713, "hole_barrier_ev": 0.603, "r2scan_gap_at_one_k_point_ev": 1.464}, "mean_of_all_stacks": {"electron_barrier_ev": 3.421, "hole_barrier_ev": 0.895, "percent_with_a_gap": 100.0}, "partly_crystallised": false, "strongest_bragg_peak_of_the_cations": 0.388, "closest_pair_across_without_hydrogen": {"atoms": "S–O", "angstrom": 2.96}, "hydrogens_on_no_anion": 0, "oxygens_with_two_or_more_hydrogens": 0, "quench_ps": 15.6, "structure_from_learned_potential": {"lattice_angstrom": [[10.97, 0.0, 0.0], [-5.485, 9.5, 0.0], [0.0, 0.0, 24.665]], "sites_fractional": [["W", 0.1756, 0.6511, 0.0652], ["S", 0.8438, 0.3172, 0.0004], ["S", 0.8413, 0.3162, 0.1278], ["W", 0.342, 0.9831, 0.064], ["S", 0.0093, 0.6498, 0.0008], ["S", 0.0078, 0.6497, 0.1278], ["W", 0.1758, 0.1501, 0.0646], ["S", 0.8421, 0.8161, 0.001], ["S", 0.8427, 0.8171, 0.1277], ["W", 0.3439, 0.4826, 0.0653], ["S", 0.0102, 0.1508, 0.0012], ["S", 0.0085, 0.1489, 0.1282], ["W", 0.5096, 0.8178, 0.064], ["S", 0.1774, 0.4838, 0.0039], ["S", 0.1763, 0.4838, 0.1286], ["W", 0.5077, 0.3158, 0.0651], ["S", 0.1757, 0.9838, 0.0006], ["S", 0.176, 0.9833, 0.1275], ["W", 0.6766, 0.6512, 0.0648], ["S", 0.3435, 0.3168, 0.0017], ["S", 0.3416, 0.3159, 0.1287], ["W", 0.8424, 0.9837, 0.0641], ["S", 0.5091, 0.6492, 0.0018], ["S", 0.5104, 0.6522, 0.1271], ["W", 0.6761, 0.1503, 0.0636], ["S", 0.3419, 0.8158, 0.001], ["S", 0.3437, 0.8182, 0.128], ["W", 0.8435, 0.4828, 0.0644], ["S", 0.5086, 0.1505, 0.0008], ["S", 0.5089, 0.1495, 0.1267], ["W", 0.0093, 0.8166, 0.0643], ["S", 0.6752, 0.483, 0.0026], ["S", 0.6763, 0.4837, 0.1272], ["W", 0.008, 0.3151, 0.0652], ["S", 0.6758, 0.9829, 0.0003], ["S", 0.6756, 0.9849, 0.1269], ["O", 0.532, 0.5262, 0.243], ["O", 0.5004, 0.4631, 0.4183], ["La", 0.9089, 0.4752, 0.6868], ["O", 0.3519, 0.0599, 0.5292], ["O", 0.7732, 0.2696, 0.7386], ["B", 0.0837, 0.8901, 0.2615], ["O", 0.7602, 0.5256, 0.7378], ["La", 0.6783, 0.6638, 0.6989], ["B", 0.4993, 0.8467, 0.5169], ["O", 0.8739, 0.889, 0.6595], ["O", 0.0247, 0.746, 0.2494], ["La", 0.9977, 0.1721, 0.4318], ["La", 0.8859, 0.764, 0.4067], ["O", 0.9662, 0.7099, 0.4932], ["La", 0.3846, 0.6144, 0.3958], ["O", 0.683, 0.3032, 0.2639], ["La", 0.7596, 0.5466, 0.2519], ["O", 0.7626, 0.5949, 0.6113], ["O", 0.065, 0.8588, 0.7618], ["O", 0.524, 0.7416, 0.4978], ["O", 0.9043, 0.4354, 0.8585], ["O", 0.0725, 0.1621, 0.7282], ["La", 0.5807, 0.13, 0.5814], ["La", 0.4287, 0.2814, 0.4829], ["O", 0.3754, 0.1023, 0.4089], ["O", 0.9959, 0.9427, 0.2443], ["La", 0.855, 0.4696, 0.5003], ["La", 0.1445, 0.0227, 0.6781], ["B", 0.1656, 0.2491, 0.865], ["O", 0.2075, 0.4306, 0.4579], ["O", 0.7298, 0.0941, 0.4243], ["O", 0.3778, 0.5004, 0.3136], ["O", 0.9398, 0.4567, 0.5887], ["O", 0.7479, 0.7583, 0.4879], ["O", 0.1985, 0.7147, 0.8511], ["B", 0.2736, 0.016, 0.5762], ["O", 0.9874, 0.4121, 0.4348], ["O", 0.2436, 0.5793, 0.6546], ["O", 0.2502, 0.5627, 0.7974], ["O", 0.6286, 0.7676, 0.4103], ["O", 0.9187, 0.198, 0.341], ["O", 0.958, 0.5408, 0.2979], ["B", 0.9303, 0.3291, 0.5939], ["O", 0.5746, 0.4566, 0.3276], ["O", 0.4727, 0.7952, 0.3254], ["B", 0.4873, 0.4886, 0.2949], ["O", 0.0511, 0.6358, 0.7549], ["O", 0.4573, 0.4452, 0.7571], ["La", 0.7413, 0.2137, 0.8283], ["O", 0.4819, 0.0665, 0.2481], ["O", 0.6446, 0.2184, 0.4783], ["O", 0.037, 0.8741, 0.8685], ["B", 0.2345, 0.054, 0.4169], ["O", 0.6633, 0.3532, 0.6372], ["B", 0.6413, 0.7616, 0.4644], ["O", 0.1313, 0.9571, 0.5763], ["O", 0.2972, 0.7608, 0.4159], ["O", 0.2188, 0.1698, 0.8422], ["La", 0.8842, 0.8329, 0.5676], ["O", 0.9232, 0.0555, 0.5232], ["B", 0.8486, 0.0977, 0.5528], ["La", 0.3049, 0.9872, 0.8247], ["La", 0.2993, 0.5527, 0.5719], ["La", 0.8872, 0.6416, 0.8205], ["O", 0.337, 0.0459, 0.7361], ["O", 0.1292, 0.5672, 0.5053], ["O", 0.7661, 0.7691, 0.7895], ["La", 0.3733, 0.8422, 0.6799], ["La", 0.4152, 0.6837, 0.247], ["La", 0.5704, 0.8082, 0.8059], ["La", 0.7853, 0.0592, 0.6901], ["O", 0.116, 0.7829, 0.6779], ["O", 0.7401, 0.0187, 0.5864], ["O", 0.7273, 0.4868, 0.4015], ["O", 0.3452, 0.0229, 0.6222], ["O", 0.5795, 0.0609, 0.6682], ["O", 0.6998, 0.515, 0.8839], ["O", 0.8835, 0.244, 0.5468], ["La", 0.3491, 0.9226, 0.342], ["O", 0.2573, 0.3712, 0.8913], ["O", 0.794, 0.732, 0.3122], ["O", 0.6356, 0.4025, 0.5478], ["O", 0.3328, 0.2655, 0.6577], ["O", 0.9519, 0.2824, 0.6415], ["B", 0.6841, 0.4549, 0.5991], ["B", 0.0702, 0.6578, 0.2765], ["O", 0.1428, 0.9113, 0.4092], ["La", 0.8275, 0.3278, 0.353], ["B", 0.6003, 0.4685, 0.3846], ["O", 0.3396, 0.3458, 0.5648], ["O", 0.5718, 0.809, 0.7099], ["O", 0.0292, 0.2216, 0.8566], ["La", 0.1165, 0.4817, 0.8826], ["O", 0.613, 0.1121, 0.3253], ["O", 0.7662, 0.03, 0.7901], ["O", 0.1976, 0.1436, 0.4407], ["B", 0.381, 0.3685, 0.6185], ["La", 0.4669, 0.4022, 0.848], ["O", 0.5268, 0.2238, 0.817], ["O", 0.655, 0.8614, 0.2434], ["O", 0.5245, 0.6402, 0.8749], ["La", 0.7255, 0.9557, 0.3365], ["La", 0.9673, 0.0077, 0.8035], ["O", 0.3461, 0.8082, 0.7752], ["B", 0.2545, 0.69, 0.805], ["B", 0.1111, 0.473, 0.4649], ["B", 0.6471, 0.1009, 0.4621], ["O", 0.2069, 0.6959, 0.2786], ["La", 0.209, 0.8168, 0.4868], ["B", 0.5971, 0.1669, 0.2776], ["O", 0.9082, 0.9672, 0.3888], ["O", 0.1981, 0.9642, 0.29], ["O", 0.5282, 0.9807, 0.8636], ["B", 0.0804, 0.7609, 0.7312], ["La", 0.2556, 0.4109, 0.7178], ["O", 0.4493, 0.5069, 0.6367], ["O", 0.5556, 0.9789, 0.495], ["O", 0.4031, 0.8104, 0.5574], ["La", 0.5376, 0.2597, 0.7214], ["H", 0.4596, 0.1009, 0.2158], ["H", 0.0378, 0.039, 0.2562], ["H", 0.8586, 0.8133, 0.2906], ["H", 0.7209, 0.8724, 0.2155], ["H", 0.7377, 0.4637, 0.9023], ["H", 0.0365, 0.8854, 0.9072], ["H", 0.6011, 0.6635, 0.8996], ["H", 0.5183, 0.9558, 0.9015]]}, "structure_after_r2scan": {"lattice_angstrom": [[10.97, 0.0, 0.0], [-5.485, 9.5, 0.0], [0.0, 0.0, 24.665]], "sites_fractional": [["W", 0.2449, 0.6814, 0.0636], ["S", 0.9128, 0.3487, 0.0003], ["S", 0.9112, 0.3464, 0.1275], ["W", 0.4119, 0.0157, 0.0627], ["S", 0.0779, 0.6803, 0.9997], ["S", 0.0795, 0.6819, 0.1275], ["W", 0.2449, 0.1813, 0.0631], ["S", 0.9111, 0.8477, 0.0003], ["S", 0.9118, 0.8475, 0.1273], ["W", 0.4123, 0.5145, 0.063], ["S", 0.0773, 0.1801, 0.0002], ["S", 0.0788, 0.1805, 0.1276], ["W", 0.5794, 0.849, 0.0627], ["S", 0.2448, 0.5152, 0.0003], ["S", 0.246, 0.5147, 0.1273], ["W", 0.5783, 0.3482, 0.0633], ["S", 0.2443, 0.0143, 0.9992], ["S", 0.2455, 0.015, 0.1269], ["W", 0.7454, 0.6813, 0.0638], ["S", 0.4121, 0.3479, 0.9992], ["S", 0.4112, 0.3477, 0.1268], ["W", 0.9116, 0.0146, 0.0638], ["S", 0.58, 0.6815, 0.9998], ["S", 0.5781, 0.6825, 0.1264], ["W", 0.745, 0.1813, 0.0629], ["S", 0.4112, 0.8476, 0.9995], ["S", 0.4125, 0.8496, 0.1264], ["W", 0.9129, 0.5148, 0.0643], ["S", 0.5787, 0.1824, 0.9989], ["S", 0.5787, 0.1817, 0.1263], ["W", 0.0785, 0.8476, 0.0635], ["S", 0.7473, 0.5154, 0.0009], ["S", 0.7449, 0.5142, 0.1277], ["W", 0.0787, 0.3471, 0.0639], ["S", 0.7461, 0.0151, 0.9991], ["S", 0.7449, 0.0157, 0.1267], ["O", 0.5297, 0.5388, 0.2357], ["O", 0.4969, 0.4571, 0.4107], ["La", 0.8637, 0.4596, 0.6877], ["O", 0.3317, 0.0611, 0.5288], ["O", 0.736, 0.2567, 0.739], ["B", 0.0791, 0.8913, 0.2619], ["O", 0.7139, 0.509, 0.7393], ["La", 0.6501, 0.657, 0.6952], ["B", 0.5006, 0.8576, 0.5211], ["O", 0.8399, 0.874, 0.6542], ["O", 0.0138, 0.7452, 0.2521], ["La", 0.9934, 0.168, 0.439], ["La", 0.8777, 0.7526, 0.408], ["O", 0.9617, 0.7037, 0.4927], ["La", 0.369, 0.6031, 0.3897], ["O", 0.6836, 0.2984, 0.2633], ["La", 0.7504, 0.5391, 0.2647], ["O", 0.7533, 0.5832, 0.6122], ["O", 0.0254, 0.8415, 0.7615], ["O", 0.5422, 0.7583, 0.5121], ["O", 0.8585, 0.4134, 0.8647], ["O", 0.0346, 0.136, 0.7315], ["La", 0.5571, 0.1294, 0.5831], ["La", 0.4223, 0.2837, 0.4815], ["O", 0.3706, 0.0936, 0.4109], ["O", 0.9897, 0.9453, 0.2479], ["La", 0.8527, 0.4654, 0.5065], ["La", 0.1072, 0.0023, 0.6772], ["B", 0.1247, 0.2223, 0.875], ["O", 0.214, 0.4433, 0.4613], ["O", 0.7314, 0.1035, 0.4263], ["O", 0.3578, 0.5031, 0.3016], ["O", 0.8797, 0.4009, 0.5921], ["O", 0.7205, 0.712, 0.4843], ["O", 0.1746, 0.6934, 0.8519], ["B", 0.2495, 0.0127, 0.5751], ["O", 0.9871, 0.4122, 0.4387], ["O", 0.2373, 0.5799, 0.6482], ["O", 0.1976, 0.529, 0.7943], ["O", 0.5987, 0.7669, 0.4175], ["O", 0.9242, 0.1924, 0.3465], ["O", 0.9652, 0.5389, 0.2966], ["B", 0.9365, 0.3164, 0.6017], ["O", 0.5296, 0.4275, 0.3164], ["O", 0.4684, 0.7955, 0.3249], ["B", 0.4642, 0.4848, 0.2838], ["O", 0.0049, 0.6155, 0.7576], ["O", 0.4015, 0.4095, 0.7576], ["La", 0.6942, 0.1952, 0.8282], ["O", 0.4809, 0.0609, 0.2489], ["O", 0.6471, 0.2246, 0.4814], ["O", 0.0018, 0.8466, 0.8689], ["B", 0.2293, 0.0504, 0.4163], ["O", 0.6147, 0.3424, 0.6375], ["B", 0.6273, 0.7505, 0.4693], ["O", 0.1068, 0.95, 0.5733], ["O", 0.283, 0.7489, 0.4138], ["O", 0.1783, 0.1441, 0.8517], ["La", 0.8634, 0.8133, 0.5643], ["O", 0.8797, 0.0223, 0.5219], ["B", 0.8569, 0.1062, 0.5553], ["La", 0.265, 0.9624, 0.8227], ["La", 0.3093, 0.5584, 0.5684], ["La", 0.8381, 0.6216, 0.8208], ["O", 0.299, 0.0243, 0.7352], ["O", 0.1208, 0.5646, 0.5115], ["O", 0.7288, 0.7538, 0.7907], ["La", 0.3426, 0.8299, 0.677], ["La", 0.4281, 0.7079, 0.2437], ["La", 0.5359, 0.7944, 0.804], ["La", 0.7562, 0.0512, 0.6914], ["O", 0.0768, 0.7589, 0.6789], ["O", 0.7426, 0.0656, 0.5878], ["O", 0.7165, 0.4831, 0.3754], ["O", 0.3158, 0.0145, 0.622], ["O", 0.5512, 0.0491, 0.6671], ["O", 0.6486, 0.4905, 0.8877], ["O", 0.9579, 0.2533, 0.5548], ["La", 0.3438, 0.9216, 0.3425], ["O", 0.2162, 0.3453, 0.9015], ["O", 0.7793, 0.74, 0.3147], ["O", 0.6215, 0.4024, 0.5458], ["O", 0.2868, 0.2492, 0.6542], ["O", 0.9649, 0.2935, 0.6527], ["B", 0.6585, 0.4465, 0.5985], ["B", 0.0704, 0.6597, 0.2742], ["O", 0.1354, 0.9083, 0.4073], ["La", 0.8349, 0.3247, 0.3549], ["B", 0.5796, 0.4548, 0.371], ["O", 0.3302, 0.3409, 0.5616], ["O", 0.5482, 0.8019, 0.7088], ["O", 0.9884, 0.1947, 0.8664], ["La", 0.0761, 0.4583, 0.8806], ["O", 0.6149, 0.1107, 0.3263], ["O", 0.7318, 0.0176, 0.7917], ["O", 0.1944, 0.1447, 0.4367], ["B", 0.357, 0.3549, 0.6167], ["La", 0.4182, 0.379, 0.8473], ["O", 0.482, 0.2052, 0.8177], ["O", 0.667, 0.8878, 0.2438], ["O", 0.4762, 0.6229, 0.8749], ["La", 0.7217, 0.9521, 0.3439], ["La", 0.9327, 0.9928, 0.8065], ["O", 0.3061, 0.7774, 0.7716], ["B", 0.2174, 0.6631, 0.8034], ["B", 0.1105, 0.4765, 0.4694], ["B", 0.6453, 0.1053, 0.4641], ["O", 0.2088, 0.7045, 0.2715], ["La", 0.2078, 0.8174, 0.4863], ["B", 0.5981, 0.1631, 0.2784], ["O", 0.8903, 0.9537, 0.401], ["O", 0.2021, 0.9686, 0.2846], ["O", 0.486, 0.9619, 0.8631], ["B", 0.0399, 0.7408, 0.7323], ["La", 0.2067, 0.3888, 0.7121], ["O", 0.4378, 0.4917, 0.6362], ["O", 0.5448, 0.9801, 0.4925], ["O", 0.3978, 0.8222, 0.559], ["La", 0.4902, 0.248, 0.7213], ["H", 0.4381, 0.0974, 0.2246], ["H", 0.0353, 0.0427, 0.2591], ["H", 0.844, 0.815, 0.2905], ["H", 0.7455, 0.894, 0.2239], ["H", 0.6946, 0.4382, 0.8983], ["H", 0.0046, 0.8648, 0.9072], ["H", 0.557, 0.6411, 0.8965], ["H", 0.4576, 0.9105, 0.8968]]}, "definitions": "The barrier for holes is the channel's valence edge less the insulator's, and that for electrons is the insulator's conduction edge less the channel's. By our own rule, the glass's valence edge passes over one filled level for every 20 anions, which in oxides usually puts it 0.2 to 0.7 eV under the highest, and with nitrogen can put it further. Its conduction edge passes over up to as many empty levels that are spread over fewer than ten atoms.", "run_times": ["r²SCAN and HSE06 on the channel in our DFT code, 2 runs (3 to 12 atoms): 22 to 28 s each on 16 vCPUs (AMD EPYC, Intel Xeon).", "melt, quench and vibrations of the glass with PET-MAD, 6 runs (100 atoms): 2,052 to 2,520 s each on 4 vCPUs (AMD EPYC).", "r²SCAN relaxation of the glass in our DFT code, 6 runs (100 atoms): 241 to 827 s each on 16 vCPUs (AMD EPYC).", "levels of the glass in our DFT code, once with HSE06 and twice with dielectric-dependent PBE0, 6 runs (100 atoms): 228 to 467 s each on 16 vCPUs (AMD EPYC).", "melt and quench of the film with PET-MAD, 16 runs (127 atoms): 1,413 to 3,578 s each on 4 vCPUs (AMD EPYC).", "relaxation of the sheet on the film with PET-MAD and D3, 16 runs (163 atoms): 256 to 746 s each on 4 vCPUs (AMD EPYC, Intel Xeon).", "r²SCAN+rVV10 relaxation of the stack in our DFT code, 16 runs (163 atoms): 65 to 200 s each on 16 vCPUs (AMD EPYC)."]}